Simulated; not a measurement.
{"formula": "Ba2PdIrO6", "space_group": "I4/m", "property": "band gap", "method": {"name": "HSE06, without phonons or spin–orbit coupling", "program": "dft", "known_error": "In our one test on a magnet of a 4d or 5d metal HSE06's gap was about 2 eV wider than the measured one, and in 44 magnetic insulators of 3d metals it missed by 0.7 eV on average."}, "notes": ["Whether the gap is direct is judged in the zone of the magnetic cell, which is twice as large as the crystal's primitive cell and folds its bands.", "Spin–orbit coupling, which is left out, may change this gap.", "The remaining notes are on the crystal's structure and ground state.", "The magnetic orders were compared without spin–orbit coupling, which is strong on Ir, and can change which is lowest.", "r²SCAN can choose the wrong magnetic order, or give one to a crystal that really has none."], "caution": "Some of these results are doubtful; see the notes after them.", "values": {"band_gap_eV": 1.18, "gap_type": "direct", "least_direct_gap_eV": 1.18, "band_gap_with_spin_orbit_eV": null}, "structure": {"cell": {"a": 5.454, "c": 9.514}, "sites": [["Ba", "4d", 0, 0.5, 0.25], ["Pd", "2a", 0, 0, 0], ["Ir", "2b", 0, 0, 0.5], ["O", "4e", 0, 0, 0.2956], ["O", "8h", 0.1957, 0.3161, 0]], "relaxed_in": "r²SCAN", "starting_structure": "a calculated one from the Alexandria database"}, "ground_state": {"method": "r²SCAN", "program": "dft", "energy_above_hull_meV_per_atom": 52, "band_gap_eV": 0.22, "band_gap_with_spin_orbit_eV": 0.28, "magnetic_order": "antiferromagnetic"}, "notes_on_the_results": {"notes": ["HSE06 can hold up moments and open a false gap in a compound of a 4d or 5d metal that is really a metal, as many ruthenates and molybdates are.", "HSE06 with spin–orbit coupling isn't set up here for magnets. The change that the coupling makes in r²SCAN would leave a gap of 1.24 eV, but what it does to this partly filled shell there needn't hold in HSE06."]}, "run_times": {"this_property": ["HSE06 single point with band energies (20 atoms, 30 k-points, bands at 6 k-points, spin-polarised): 63 s on 16 vCPUs (AMD EPYC)."]}}